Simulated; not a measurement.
{"material": "P6₃/m Nb₃S₄(11-20) on I4/m Ti₄O₅(100)", "family": "joints between two conductors", "design": {"substrate": "Ti4O5", "film": "Nb3S4", "fit": 1}, "method": "One abrupt interface between two stoichiometric slabs in vacuum, at 0 K, with the film strained to the substrate. Indices are on the axes of each space group's standard setting. Each crystal was relaxed beforehand in r²SCAN+rVV10 in VASP. The learned potential PET-MAD ranked its faces and endings, and with D3 chose the arrangement, and but for magnetic metals and some other magnets set the film's thinning and inner displacements and each slab's far face, which DFT holds as they are. r²SCAN+rVV10 in our DFT code (PAW, 480 eV, dipole correction) relaxed up to 6 Å on each side of the interface, and the same atoms of each slab alone, for up to three pairs of endings. The values are those of the pair with the highest work of separation less the cost of its two cuts, which is the potential's less what the bare slabs gain in DFT.", "check_against_measurements": {"summary": "The works were compared with published values for 30 pairs. The 6 pairs of solid elements, whose values rest on estimated surface energies, were 0.27 J/m² off (root mean square), but the 24 of a metal on a carbide, nitride or boride, mostly measured as liquid drops and then raised by 28% (the median by which the solid metals' calculated surface energies exceed their liquids' measured surface tensions), were 1.3 J/m² too high on average, and their differences hardly beat predicting none (1.15 against 1.26 J/m²). The work functions of 41 faces, nearly all of elements, were 0.31 eV off, and 0.11 eV too low on average. Works between other compounds, and the distance, are unchecked. About a fifth of the library was added after this comparison: most of its magnets, ordered alloys and semimetals, every crystal of over 24 atoms, and those with Pr, Nd or a noble gas.", "properties": {"work of separation": {"bar": "missed, with an error in a change of 1.18 J/m², against a bar of 0.45 and 1.44 for predicting no change", "least_change_taken_as_resolved": "1.45 J/m²"}, "contact potential": {"bar": "missed, with an error in a change of 0.41 eV, against a bar of 0.30 and 0.82 for predicting no change", "least_change_taken_as_resolved": "0.45 eV"}}}, "warnings": ["Nothing tests how far the two crystals would react in time, or whether this interface could be grown. Other faces, endings or oxygen contents can give very different values."], "caution": "Some of these results are doubtful; see the notes after them.", "substrate": {"formula": "Ti4O5", "space_group": "I4/m", "lattice_lengths_A": [6.59, 6.59, 4.143], "face": "(100)", "cells_in_the_ending": 1, "outer_planes_before_relaxing": "TiO, TiO at 0.7 Å, TiO at 1.4 Å, TiO at 2.0 Å", "on_the_relaxed_bare_face": "each element's outermost atom lies at a depth of 0.0 Å for O and 0.3 Å for Ti", "bare_work_function_eV": 2.8}, "film": {"formula": "Nb3S4", "space_group": "P6_3/m", "lattice_lengths_A": [9.586, 9.586, 3.385], "face": "(11-20)", "cells_in_the_ending": 1, "outer_planes_before_relaxing": "S, Nb at 0.7 Å, NbS at 1.2 Å, NbS₂ at 1.9 Å (the cut goes through a plane of S₂, and leaves it partly filled, with S)", "on_the_relaxed_bare_face": "each element's outermost atom lies at a depth of 0.0 Å for S and 1.0 Å for Nb", "note": "The lattice lengths are the unstrained crystal's, and the bare levels the strained film's.", "bare_work_function_eV": 4.72}, "fit": "2 cells of Nb₃S₄(11-20) on 4 of Ti₄O₅(100), with [0001] along [010], in 109.2 Å² and 228 atoms; the film is strained by −0.2% and −2.6% in the plane and +1.6% along its normal", "values": {"work_of_separation_J_per_m2": 1.66, "shortest_distance_across_A": 2.19, "contact_potential_eV": 1.91}, "standard_errors": {}, "definitions": {"work_of_separation_J_per_m2": "The energy to part the interface into two relaxed slabs, with the film still strained.", "shortest_distance_across_A": "The shortest distance between an atom of the substrate and one of the film.", "contact_potential_eV": "The film's work function less the substrate's, on the bare faces that join."}, "search": ["the learned potential PET-MAD, with D3's dispersion, relaxed 48 placings of 3 pairs of endings, and has a work of separation of 1.73 J/m² for this one", "Ti₄O₅ ends, before relaxing and in one cell of its face, in TiO, TiO at 0.7 Å, TiO at 1.4 Å, TiO at 2.0 Å", "Nb₃S₄ ends, before relaxing and in one cell of its face, in S, Nb at 0.7 Å, NbS at 1.2 Å, NbS₂ at 1.9 Å (the cut goes through a plane of S₂, and leaves it partly filled, with S)"], "other_endings": ["in the same DFT with Ti₄O₅ ending in TiO, TiO at 0.8 Å, O at 1.4 Å, TiO at 2.1 Å, which ranks 0.46 J/m² behind: contact potential +2.10 eV and work of separation 1.29 J/m², with a bare work function of 2.62 eV for Ti₄O₅ and Nb–O nearest across (its joined cell's furthest atom, of S, moved 1.55 Å; less sure, for a rearranged joined cell)", "in the same DFT with Ti₄O₅ ending in O, TiO at 0.7 Å, TiO at 1.3 Å, TiO at 2.0 Å, which ranks 0.74 J/m² behind: contact potential +1.35 eV and work of separation 0.92 J/m², with a bare work function of 3.37 eV for Ti₄O₅ and Nb–O nearest across (its joined cell's furthest atom, of S, moved 1.28 Å; less sure, for a rearranged joined cell)"], "bonding": "shortest distance across 2.19 Å (Nb–O, the film's atom first); contacts within 1.17 times their covalent radii and 0.7 Å of both atoms' shortest: Nb–O 1.8 per nm² at 2.19–2.33 Å, S–Ti 12.8 per nm² at 2.26–3.05 Å, Nb–Ti 4.6 per nm² at 2.75–3.24 Å", "structure": {"cell_A": [[0.0, 6.59, 0.0], [-16.573, 0.0, 0.0], [0.0, 0.0, 40.96]], "symbols": "O O Ti O Ti Ti O Ti O O O Ti O Ti Ti O Ti O O O Ti O Ti Ti O Ti O O O Ti O Ti Ti O Ti O O O Ti O Ti Ti O Ti O O O Ti O Ti Ti O Ti O O O Ti O Ti Ti O Ti O O O Ti O Ti Ti O Ti O O O Ti O Ti Ti O Ti O O O Ti O Ti Ti O Ti O O O Ti O Ti Ti O Ti O O O Ti O Ti Ti O Ti O O O Ti O Ti Ti O Ti O O O Ti O Ti Ti O Ti O O O Ti O Ti Ti O Ti O O O Ti O Ti Ti O Ti O S Nb S Nb S Nb S S Nb S Nb S Nb S S Nb S Nb S Nb S S Nb S Nb S Nb S S Nb S Nb S Nb S S Nb S Nb S Nb S S Nb S Nb S Nb S S Nb S Nb S Nb S S Nb S Nb S Nb S S Nb S Nb S Nb S S Nb S Nb S Nb S S Nb S Nb S Nb S", "substrate_atoms": 144, "positions_from_the_learned_potential_A": [[-12.44, 6.39, 6.66], [-10.36, 4.44, 7.09], [-8.29, 4.64, 7.26], [-12.43, 2.63, 7.6], [-10.36, 2.63, 7.95], [-8.29, 0.73, 8.2], [-10.36, 0.63, 8.49], [-10.36, 5.14, 9.1], [-12.43, 5.32, 9.09], [-10.36, 3.25, 9.74], [-12.43, 1.23, 10.31], [-10.36, 1.39, 10.48], [-10.35, 6.01, 11.07], [-12.43, 5.87, 11.15], [-10.36, 4.01, 11.59], [-12.43, 3.89, 11.78], [-12.43, 1.87, 12.32], [-10.36, 2.04, 12.43], [-12.43, 0.0, 13.03], [-10.36, 4.55, 13.63], [-8.28, 4.73, 13.72], [-12.44, 2.63, 14.32], [-10.41, 2.66, 14.53], [-8.21, 0.67, 15.06], [-10.35, 0.66, 15.19], [-10.5, 5.15, 15.62], [-12.48, 5.32, 15.89], [-10.37, 3.26, 16.42], [-12.46, 1.28, 17.02], [-10.44, 1.38, 17.25], [-10.36, 5.87, 17.69], [-12.43, 5.96, 17.96], [-10.44, 3.83, 18.27], [-12.45, 3.97, 18.3], [-12.3, 2.01, 19.02], [-10.21, 2.0, 19.22], [-8.3, 6.39, 6.66], [-6.22, 4.44, 7.09], [-4.15, 4.64, 7.26], [-8.29, 2.63, 7.6], [-6.22, 2.63, 7.95], [-4.15, 0.73, 8.2], [-6.22, 0.63, 8.49], [-6.22, 5.14, 9.1], [-8.29, 5.32, 9.09], [-6.22, 3.25, 9.74], [-8.29, 1.23, 10.31], [-6.22, 1.39, 10.48], [-6.21, 6.01, 11.07], [-8.28, 5.87, 11.15], [-6.22, 4.01, 11.59], [-8.29, 3.89, 11.78], [-8.29, 1.87, 12.32], [-6.21, 2.04, 12.43], [-8.29, 0.0, 13.03], [-6.21, 4.55, 13.63], [-4.14, 4.72, 13.63], [-8.33, 2.65, 14.29], [-6.25, 2.55, 14.44], [-4.12, 0.77, 14.84], [-6.15, 0.58, 14.89], [-6.34, 5.27, 15.63], [-8.42, 5.22, 15.67], [-6.34, 3.29, 16.26], [-8.36, 1.24, 17.3], [-6.33, 1.32, 16.87], [-6.23, 5.97, 17.66], [-8.24, 5.77, 17.51], [-6.2, 3.96, 18.08], [-8.3, 4.04, 18.46], [-8.26, 2.24, 19.09], [-6.19, 2.06, 18.89], [-4.15, 6.39, 6.66], [-2.08, 4.44, 7.09], [-0.01, 4.64, 7.26], [-4.15, 2.63, 7.6], [-2.07, 2.63, 7.95], [-0.0, 0.73, 8.2], [-2.08, 0.63, 8.49], [-2.08, 5.14, 9.1], [-4.15, 5.32, 9.09], [-2.07, 3.25, 9.74], [-4.14, 1.23, 10.31], [-2.07, 1.39, 10.48], [-2.07, 6.01, 11.07], [-4.14, 5.87, 11.15], [-2.07, 4.01, 11.59], [-4.14, 3.89, 11.78], [-4.14, 1.87, 12.32], [-2.07, 2.04, 12.43], [-4.14, 0.0, 13.03], [-2.07, 4.55, 13.63], [-0.01, 4.74, 13.76], [-4.14, 2.73, 14.28], [-2.03, 2.54, 14.45], [-0.07, 0.72, 14.99], [-2.11, 0.53, 14.84], [-1.96, 5.21, 15.55], [-4.15, 5.37, 15.53], [-1.98, 3.35, 16.28], [-4.14, 1.22, 16.79], [-1.96, 1.39, 16.75], [-2.11, 5.97, 17.45], [-4.21, 5.82, 17.53], [-2.2, 4.0, 18.23], [-4.19, 3.89, 17.76], [-4.1, 2.05, 18.61], [-1.99, 2.0, 18.7], [-0.01, 6.39, 6.66], [-14.51, 4.44, 7.09], [-12.44, 4.64, 7.26], [-0.0, 2.63, 7.6], [-14.5, 2.63, 7.95], [-12.43, 0.73, 8.2], [-14.51, 0.63, 8.49], [-14.51, 5.14, 9.1], [-0.0, 5.32, 9.09], [-14.5, 3.25, 9.74], [-0.0, 1.23, 10.31], [-14.5, 1.39, 10.48], [-14.5, 6.01, 11.07], [-16.57, 5.87, 11.15], [-14.5, 4.01, 11.59], [-16.57, 3.89, 11.78], [-16.57, 1.87, 12.32], [-14.5, 2.04, 12.43], [-16.57, 0.0, 13.03], [-14.5, 4.55, 13.63], [-12.41, 4.72, 13.86], [-16.53, 2.68, 14.28], [-14.48, 2.69, 14.54], [-12.42, 0.6, 14.94], [-14.5, 0.68, 15.18], [-14.47, 5.16, 15.64], [-16.5, 5.34, 15.74], [-14.5, 3.28, 16.43], [-16.51, 1.29, 17.08], [-14.47, 1.39, 17.2], [-14.52, 5.96, 17.7], [-0.06, 5.85, 17.76], [-14.49, 3.99, 18.25], [-0.02, 3.98, 18.26], [-16.51, 2.22, 19.09], [-14.45, 2.17, 19.17], [-7.32, 1.6, 34.3], [-8.86, 6.54, 33.26], [-14.54, 1.6, 33.17], [-5.84, 6.54, 32.87], [-10.58, 1.6, 33.81], [-12.37, 1.6, 32.13], [-4.06, 1.59, 32.4], [-7.63, 6.54, 31.18], [-14.59, 6.54, 31.38], [-0.83, 6.53, 31.25], [-5.83, 1.6, 30.64], [-12.29, 6.54, 30.38], [-2.29, 1.59, 30.14], [-15.14, 1.6, 29.46], [-4.18, 6.54, 29.47], [-0.44, 6.53, 28.78], [-6.81, 1.61, 28.31], [-13.68, 6.55, 28.14], [-1.89, 1.58, 27.65], [-4.47, 1.59, 27.46], [-12.02, 1.62, 27.43], [-15.59, 6.53, 26.54], [-6.56, 6.56, 26.51], [-9.14, 6.57, 26.32], [-13.93, 1.6, 25.83], [-4.22, 6.54, 25.66], [-10.57, 1.62, 25.2], [-6.9, 1.64, 24.57], [-12.42, 6.55, 24.55], [-8.68, 6.58, 23.87], [-15.01, 1.53, 23.3], [-5.4, 0.03, 23.39], [-10.1, 1.6, 22.74], [-12.65, 1.44, 22.52], [-3.62, 1.59, 22.8], [-7.22, 0.04, 21.52], [-14.8, 6.44, 21.57], [-0.19, 6.54, 20.11], [-5.43, 1.68, 21.09], [-12.59, 6.48, 20.46], [-2.19, 1.44, 20.75], [-3.98, 6.5, 19.81], [-7.32, 4.89, 34.3], [-8.86, 3.24, 33.26], [-14.54, 4.89, 33.17], [-5.84, 3.24, 32.87], [-10.58, 4.89, 33.81], [-12.37, 4.9, 32.13], [-4.06, 4.89, 32.4], [-7.63, 3.25, 31.18], [-14.59, 3.25, 31.38], [-0.83, 3.24, 31.25], [-5.83, 4.89, 30.64], [-12.29, 3.25, 30.38], [-2.29, 4.89, 30.14], [-15.14, 4.89, 29.46], [-4.18, 3.24, 29.47], [-0.44, 3.24, 28.78], [-6.81, 4.91, 28.31], [-13.68, 3.25, 28.14], [-1.89, 4.87, 27.65], [-4.47, 4.89, 27.46], [-12.02, 4.91, 27.43], [-15.59, 3.23, 26.54], [-6.56, 3.26, 26.51], [-9.14, 3.28, 26.32], [-13.93, 4.89, 25.83], [-4.22, 3.25, 25.66], [-10.57, 4.92, 25.21], [-6.89, 4.91, 24.57], [-12.43, 3.24, 24.47], [-8.72, 3.28, 23.86], [-15.02, 4.81, 23.33], [-5.34, 3.26, 23.4], [-10.1, 4.97, 22.74], [-12.67, 5.02, 22.56], [-3.63, 4.98, 22.91], [-7.21, 3.35, 21.58], [-14.65, 3.16, 21.5], [-0.54, 3.28, 21.26], [-5.41, 5.01, 21.21], [-12.22, 3.29, 21.02], [-2.1, 5.24, 20.93], [-3.63, 3.46, 20.36]], "relaxed_positions_A": [[-12.44, 6.39, 6.66], [-10.36, 4.44, 7.09], [-8.29, 4.64, 7.26], [-12.43, 2.63, 7.6], [-10.36, 2.63, 7.95], [-8.29, 0.73, 8.2], [-10.36, 0.63, 8.49], [-10.36, 5.14, 9.1], [-12.43, 5.32, 9.09], [-10.36, 3.25, 9.74], [-12.43, 1.23, 10.31], [-10.36, 1.39, 10.48], [-10.35, 6.01, 11.07], [-12.43, 5.87, 11.15], [-10.36, 4.01, 11.59], [-12.43, 3.89, 11.78], [-12.43, 1.87, 12.32], [-10.36, 2.04, 12.43], [-12.43, 0.0, 13.03], [-10.36, 4.55, 13.63], [-8.28, 4.74, 13.75], [-12.41, 2.69, 14.28], [-10.37, 2.63, 14.49], [-8.24, 0.73, 14.98], [-10.39, 0.64, 15.18], [-10.38, 5.13, 15.66], [-12.41, 5.37, 15.77], [-10.37, 3.2, 16.37], [-12.53, 1.24, 16.98], [-10.47, 1.3, 17.24], [-10.36, 5.87, 17.69], [-12.5, 5.95, 17.95], [-10.42, 3.87, 18.16], [-12.41, 3.97, 18.28], [-12.38, 2.03, 18.97], [-10.34, 2.09, 19.18], [-8.3, 6.39, 6.66], [-6.22, 4.44, 7.09], [-4.15, 4.64, 7.26], [-8.29, 2.63, 7.6], [-6.22, 2.63, 7.95], [-4.15, 0.73, 8.2], [-6.22, 0.63, 8.49], [-6.22, 5.14, 9.1], [-8.29, 5.32, 9.09], [-6.22, 3.25, 9.74], [-8.29, 1.23, 10.31], [-6.22, 1.39, 10.48], [-6.21, 6.01, 11.07], [-8.28, 5.87, 11.15], [-6.22, 4.01, 11.59], [-8.29, 3.89, 11.78], [-8.29, 1.87, 12.32], [-6.21, 2.04, 12.43], [-8.29, 0.0, 13.03], [-6.21, 4.55, 13.63], [-4.13, 4.72, 13.67], [-8.33, 2.69, 14.28], [-6.3, 2.58, 14.47], [-4.08, 0.76, 14.89], [-6.16, 0.59, 14.94], [-6.32, 5.22, 15.55], [-8.35, 5.36, 15.77], [-6.34, 3.35, 16.3], [-8.36, 1.22, 17.09], [-6.31, 1.45, 16.87], [-6.2, 6.03, 17.47], [-8.16, 5.89, 18.0], [-6.27, 4.04, 18.15], [-8.38, 3.92, 18.4], [-8.36, 1.98, 19.03], [-6.28, 2.14, 18.86], [-4.15, 6.39, 6.66], [-2.08, 4.44, 7.09], [-0.01, 4.64, 7.26], [-4.15, 2.63, 7.6], [-2.07, 2.63, 7.95], [-0.0, 0.73, 8.2], [-2.08, 0.63, 8.49], [-2.08, 5.14, 9.1], [-4.15, 5.32, 9.09], [-2.07, 3.25, 9.74], [-4.14, 1.23, 10.31], [-2.07, 1.39, 10.48], [-2.07, 6.01, 11.07], [-4.14, 5.87, 11.15], [-2.07, 4.01, 11.59], [-4.14, 3.89, 11.78], [-4.14, 1.87, 12.32], [-2.07, 2.04, 12.43], [-4.14, 0.0, 13.03], [-2.07, 4.55, 13.63], [-0.0, 4.74, 13.68], [-4.18, 2.72, 14.27], [-2.07, 2.58, 14.45], [-0.01, 0.77, 14.97], [-2.05, 0.56, 14.88], [-2.05, 5.19, 15.58], [-4.17, 5.4, 15.6], [-1.98, 3.36, 16.3], [-4.13, 1.23, 16.83], [-1.96, 1.46, 16.79], [-2.08, 6.07, 17.46], [-4.11, 5.83, 17.65], [-2.07, 4.09, 18.21], [-4.17, 3.93, 17.79], [-4.19, 2.12, 18.65], [-2.05, 2.12, 18.74], [-0.01, 6.39, 6.66], [-14.51, 4.44, 7.09], [-12.44, 4.64, 7.26], [-0.0, 2.63, 7.6], [-14.5, 2.63, 7.95], [-12.43, 0.73, 8.2], [-14.51, 0.63, 8.49], [-14.51, 5.14, 9.1], [-0.0, 5.32, 9.09], [-14.5, 3.25, 9.74], [-0.0, 1.23, 10.31], [-14.5, 1.39, 10.48], [-14.5, 6.01, 11.07], [-16.57, 5.87, 11.15], [-14.5, 4.01, 11.59], [-16.57, 3.89, 11.78], [-16.57, 1.87, 12.32], [-14.5, 2.04, 12.43], [-16.57, 0.0, 13.03], [-14.5, 4.55, 13.63], [-12.44, 4.73, 13.75], [-16.55, 2.7, 14.25], [-14.46, 2.58, 14.47], [-12.48, 0.72, 14.94], [-14.52, 0.55, 15.03], [-14.45, 5.11, 15.64], [-16.53, 5.39, 15.69], [-14.51, 3.36, 16.32], [-16.53, 1.26, 17.03], [-14.55, 1.55, 16.88], [-14.54, 5.88, 17.65], [-0.09, 5.84, 17.76], [-14.42, 4.21, 19.04], [0.08, 4.04, 18.42], [-16.47, 2.32, 19.35], [-14.53, 2.23, 18.76], [-7.74, 1.69, 34.39], [-9.28, 6.63, 33.35], [-14.96, 1.69, 33.26], [-6.26, 6.63, 32.96], [-11.0, 1.69, 33.9], [-12.79, 1.7, 32.22], [-4.48, 1.69, 32.49], [-8.05, 6.63, 31.26], [-15.01, 6.64, 31.46], [-1.25, 6.63, 31.34], [-6.25, 1.69, 30.72], [-12.71, 6.64, 30.47], [-2.71, 1.68, 30.23], [-15.56, 1.69, 29.55], [-4.6, 6.63, 29.55], [-0.87, 6.62, 28.87], [-7.23, 1.7, 28.4], [-14.1, 6.64, 28.23], [-2.31, 1.67, 27.74], [-4.89, 1.69, 27.55], [-12.44, 1.71, 27.51], [-16.01, 6.62, 26.62], [-6.98, 6.65, 26.6], [-9.56, 6.67, 26.41], [-14.35, 1.69, 25.91], [-4.64, 6.63, 25.74], [-10.99, 1.73, 25.3], [-7.31, 1.7, 24.62], [-12.84, 6.64, 24.62], [-9.15, 6.66, 23.98], [-15.5, 1.65, 23.53], [-5.76, 0.08, 23.53], [-10.54, 1.69, 22.82], [-13.16, 1.6, 22.61], [-4.04, 1.66, 22.86], [-7.84, 0.04, 20.39], [-15.24, 6.63, 21.74], [-0.52, 6.65, 20.1], [-5.84, 1.72, 21.1], [-13.07, 6.57, 20.41], [-2.56, 1.56, 20.79], [-4.36, 6.63, 19.88], [-7.74, 4.99, 34.39], [-9.28, 3.34, 33.35], [-14.96, 4.99, 33.26], [-6.26, 3.33, 32.96], [-11.0, 4.98, 33.9], [-12.79, 4.99, 32.22], [-4.48, 4.98, 32.49], [-8.05, 3.34, 31.26], [-15.01, 3.34, 31.46], [-1.25, 3.33, 31.34], [-6.25, 4.99, 30.72], [-12.71, 3.34, 30.47], [-2.71, 4.98, 30.23], [-15.56, 4.99, 29.55], [-4.6, 3.34, 29.55], [-0.87, 3.33, 28.87], [-7.23, 5.0, 28.4], [-14.1, 3.35, 28.23], [-2.31, 4.97, 27.74], [-4.89, 4.98, 27.55], [-12.44, 5.01, 27.51], [-16.01, 3.33, 26.62], [-6.98, 3.36, 26.6], [-9.56, 3.37, 26.41], [-14.35, 4.99, 25.91], [-4.64, 3.34, 25.74], [-10.99, 5.0, 25.29], [-7.31, 5.01, 24.62], [-12.86, 3.35, 24.56], [-9.14, 3.36, 23.95], [-15.47, 5.03, 23.53], [-5.77, 3.34, 23.41], [-10.53, 5.03, 22.81], [-13.12, 5.12, 22.61], [-4.04, 5.05, 22.9], [-7.62, 3.39, 21.63], [-15.17, 3.35, 21.81], [-1.0, 3.4, 21.32], [-5.91, 5.15, 21.18], [-12.86, 3.35, 20.96], [-2.54, 5.36, 20.86], [-4.17, 3.51, 20.44]], "largest_force_eV_per_A": 0.074}, "notes_on_the_results": {"warnings": ["The joined cell has rearranged, moving an atom of S in Nb₃S₄ by 1.6 Å, and another search could end elsewhere.", "The crystals have begun to react or mix, and the values include that. These atoms have lost at least half of their shortest bonds to their own crystal, and are bonded to the other: 1 S of Nb₃S₄ (from Nb to Ti)."]}, "run_times": ["structure search with the learned potential PET-MAD and D3 (228 atoms): 471 s on 16 vCPUs (Intel Xeon).", "r²SCAN+rVV10 relaxation of a slab in our DFT code, 9 runs (84 to 228 atoms): 469 to 3,997 s each on 16 vCPUs (AMD EPYC, Intel Xeon).", "r²SCAN+rVV10 single point of a slab in our DFT code, 3 runs (228 atoms): 224 to 563 s each on 60 vCPUs (AMD EPYC, Intel Xeon).", "r²SCAN+rVV10 single point of a slab in our DFT code, 4 runs (84 to 144 atoms): 59 to 244 s each on 16 vCPUs (AMD EPYC)."]}